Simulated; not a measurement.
{"formula": "Ca2NiO4", "space_group": "I4/mmm", "property": "magnetocrystalline anisotropy and orbital moments", "method": {"name": "r²SCAN with spin–orbit coupling, by second variation with a local stand-in for r²SCAN's exchange–correlation kernel in the spins' response", "program": "dft", "known_error": "On 20 ferromagnetic metals in our tests, given their measured structures and orders, it had the measured easy direction for 15 and the anisotropy constant within a factor of two for 10, but another order can reverse its sign."}, "notes": ["The finest k-mesh has 4,096 points, with 56 empty bands and a smearing of 0.1 eV.", "An element's sites are numbered as they come in the structure.", "The remaining notes are on the crystal's structure and ground state.", "r²SCAN+U can choose the wrong magnetic order, or give one to a crystal that really has none."], "caution": "The crystal's structure or ground state is in some doubt; see the notes after the results.", "values": {"anisotropy_constant_MJ_per_m3": null}, "structure": {"cell": {"a": 3.719, "c": 11.593}, "sites": [["Ca", "4e", 0, 0, 0.3592], ["Ni", "2a", 0, 0, 0], ["O", "4c", 0, 0.5, 0], ["O", "4e", 0, 0, 0.1629]], "relaxed_in": "r²SCAN+U (U = 2.4 eV on Ni)", "starting_structure": "a calculated one from the Open Quantum Materials Database"}, "ground_state": {"method": "r²SCAN+U", "program": "dft", "energy_above_hull_meV_per_atom": 70, "magnetic_order": "ferrimagnetic"}, "notes_on_the_results": {"notes": ["None of the figures below is given as a value, since it is an oxide or a halide that comes out as a metal, which is often false and then spoils the anisotropy.", "Spin–orbit coupling is added to the collinear state by second variation. In r²SCAN the spin moments within atomic spheres are Ni 0.32, O1 −0.07, O2 −0.09 μB. This calculation leaves out the U, so its moments and gap differ from the ground state's.", "The spins come out lying in the plane at right angles to c. Along c they cost 0.0225 meV per magnetic atom more, so K = −0.045 MJ/m³, to within about 0.041 from the k-points and their smearing.", "Orbital moments within atomic spheres, in second variation, with the spins along c and then along a, and positive where parallel to the atom's spin: Ni 0.018 and 0.013; O2 0.003 and 0.000 μB.", "The remaining notes are on the crystal's structure and ground state.", "Another structure of this formula, one built by analogy with a form of Ca₂MnO₄, in space group I4_1/acd, lies 17 meV per atom below the crystal.", "The crystal comes out as a metal with its U, which suits insulators: a U favours moments, and an order of charges or orbitals that would open a gap can be missed."]}, "run_times": {"this_property": ["r²SCAN single point with force-theorem magnetic anisotropy, 2 runs (7 atoms, 512 k-points, spin-polarised): 51 to 82 s each on 4 vCPUs (AMD EPYC).", "r²SCAN single point with force-theorem magnetic anisotropy, 2 runs (7 atoms, 512 k-points, 4,096-point k-mesh for the non-self-consistent bands, spin-polarised): 42 s each on 16 vCPUs (AMD EPYC).", "pymatgen, Ewald sums of magnetic dipoles: 1 s on 4 vCPUs (Intel Xeon).", "Together these used 31 vCPU-minutes."]}}